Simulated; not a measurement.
{"series": "Guests making the same hops into vacancies of amorphous Cu₅₀Ta₅₀, in which only the guest changes", "guest": "In", "host": "amorphous Cu₅₀Ta₅₀", "what": "One In atom on a site of Cu or Ta, hopping into a vacancy of that site's element beside it. A real glass needn't diffuse by vacancies, which can close up, above all when it's warm.", "method": "Plane-wave PAW DFT in our DFT code, in neutral cells at the host's own lattice, with a Gaussian smearing of 0.1 eV and no vibrational terms. r²SCAN relaxed the atoms to about 0.025 eV/Å, and ran climbing-image elastic bands to 0.06, at the one k-point (¼, ¼, ¼) and without the program's default test that a top has only one unstable direction. Its energies are single points with a search for lower electronic states, on a shifted 2×2×2 mesh, with a smooth cutoff centred on 510 eV, and are extrapolated to no smearing. PBEsol and RPBE have the same structures, scaled to the host's volume in that functional, with no relaxation or search of their own, so a very low barrier can come out negative. They start from r²SCAN's state, or for a foreign guest from V to Ni afresh, with a moment on it.", "search": "The learned potential PET-MAD-S 1.6 tried 24 random vacancies, each with up to three of its nearest like atoms. 12 stayed open at both ends of a hop with a barrier, and each took its easiest such hop. r²SCAN ran 10 of them for the host's own atom, and these are among those that it confirmed. So they aren't a fair sample of all its sites, and probably favour that atom over a guest. A guest starts from that atom's band. The potential also relaxed three bowed paths for it, and r²SCAN ran the lowest that went another way, if that was about as low. Other neighbours' hops, and the vacancy's way back round the guest, weren't tried.", "definitions": "The substitution energy is that of exchanging a host atom for the guest, with both elements as reservoirs. It and the binding count from any lower state to which the host relaxed once its atom was put back (host_settled_by_eV). A vacancy's formation energy is against its own element too. The binding is positive where the guest makes the vacancy cheaper to form. The barrier is the path's top over its start. The activation over the host's own atom is the guest's barrier, less that atom's on the same hop and less the binding. An element's reference is its crystal, relaxed in each functional: body-centred tetragonal In; face-centred cubic Cu; body-centred cubic Ta. A rate is (kT/h) exp(−barrier/kT), with that prefactor assumed, for a guest that is already at the start. It ignores the hop back, and so is no rate of diffusion. Neighbours lie within 0.45 Å of the sum of the two covalent radii. Charges and volumes are Bader's, and are null where the program warned of unstable basins at or beside the guest, and for Be, whose charges proved erratic. Moments are Hirshfeld's, and in a host that is otherwise no magnet a small one on the cell alone may be an artefact. atoms_near lists those within 3.6 Å of the guest, by their x, y and z from it in Å. band is at the one k-point, and gives each image's distance of the guest from its start in Å, and its energy in eV. Of the other bands, an unfinished one was usually stopped as too high, so its top is no saddle, and one to no well ends under 0.05 eV below its top. band's_warnings are the program's own codes. estimated_change_at_a_relaxed_volume_eV comes from the pressures and the bulk modulus, and isn't included in any value.", "lab_check": "This missed its check. In 14 cases in glasses of metals alone, changes between guests in the main method's mean activation over the host's own atom were set against those in measured activation energies of diffusion (Hahn et al., 1987; Dörner and Mehrer, 1991; Sharma et al., 1994; Faupel et al., 2003). They were off by a mean of 0.28 eV, or 99% of their measured size, and 3 of the 6 over 0.3 eV had the right sign. No barrier, binding, substitution energy or vacancy's energy was checked by itself.", "known_errors": "Sites differ, and one guest's barriers in one host scatter by a median 60% of their mean. A missed path leaves a barrier too high. Twice as many bowed paths from another seed moved 48 barriers by a mean of 0.000 eV (0.0% of their mean size). Going from the one k-point to the mesh moved 1309 barriers of voids and vacancies by a mean of 0.05 eV (5% of their mean size), and a 3×3×3 mesh then moved 16 voids' barriers by a mean of 0.02 eV (1% of their mean size). VASP's r²SCAN, on the same structures, differed from 23 barriers by a mean of 0.005 eV (0.5% of their mean size). The test of a top's order left 13 voids' barriers unchanged, 12 of them in metallic glasses. Three more, in trial cells of nitrides, gave no comparison, as the repeat found a lower start. No larger cell was tried.", "the_host": {"cells": "3 periodic cells with no surface, chosen from four or five for a low energy and no strong Bragg peak, though so small a cell can be partly ordered or demixed. Learned potentials quenched them from the melt (NEP89, under 1 GPa, at about 2 K/ps; PET-MAD-S 1.6 at about 50 K/ps). The learned PET-MAD-S 1.6 annealed each briefly and kept whichever of 550 or more local disturbances, swaps of unlike atoms among them, lowered it, and r²SCAN relaxed it to about zero stress. Such a glass can still settle further, and a deposited film can be more porous, less pure or crystalline.", "atoms_in_a_cell": {"Cu": 50, "Ta": 50}, "in_r²SCAN_without_spin": {"density_g_cm3": 13.54, "one_cell's_rough_bulk_modulus_GPa": 190, "states_at_the_Fermi_level_per_eV_and_atom": 0.66}}, "over_the_hops": {"on_Cu_sites": {"substitution_energy_eV": {"count": 2, "mean": {"r²SCAN": 0.53, "PBEsol": 0.58, "RPBE": 0.72}, "r²SCAN's_range": [0.32, 0.75], "r²SCAN's_standard_error": 0.21, "methods'_agreement_beyond_0.05_eV": {"on_each_member's_sign": {"agree": 2, "disagree": 0}, "on_each_pair's_order": {"agree": 1, "disagree": 0}}}, "binding_to_the_vacancy_eV": {"count": 1, "mean": {"r²SCAN": -0.08, "PBEsol": -0.1, "RPBE": -0.07}, "methods'_agreement_beyond_0.05_eV": {"on_each_member's_sign": {"agree": 1, "disagree": 0}}}, "barrier_eV": {"count": 1, "mean": {"r²SCAN": 0.87, "PBEsol": 0.79, "RPBE": 0.66}, "methods'_agreement_beyond_0.05_eV": {"on_each_member's_sign": {"agree": 1, "disagree": 0}}}, "activation_over_the_host's_own_atom_eV": {"count": 1, "mean": {"r²SCAN": -0.19, "PBEsol": -0.21, "RPBE": -0.24}, "methods'_agreement_beyond_0.05_eV": {"on_each_member's_sign": {"agree": 1, "disagree": 0}}}}, "on_Ta_sites": {"substitution_energy_eV": {"count": 2, "mean": {"r²SCAN": 0.42, "PBEsol": 0.46, "RPBE": 0.58}, "r²SCAN's_range": [0.06, 0.78], "r²SCAN's_standard_error": 0.36, "methods'_agreement_beyond_0.05_eV": {"on_each_member's_sign": {"agree": 2, "disagree": 0}, "on_each_pair's_order": {"agree": 1, "disagree": 0}}}, "binding_to_the_vacancy_eV": {"count": 2, "mean": {"r²SCAN": 0.43, "PBEsol": 0.45, "RPBE": 0.44}, "r²SCAN's_range": [0.23, 0.64], "r²SCAN's_standard_error": 0.21, "methods'_agreement_beyond_0.05_eV": {"on_each_member's_sign": {"agree": 2, "disagree": 0}, "on_each_pair's_order": {"agree": 1, "disagree": 0}}}, "barrier_eV": {"count": 2, "mean": {"r²SCAN": 0.18, "PBEsol": 0.14, "RPBE": 0.15}, "r²SCAN's_range": [0.06, 0.29], "r²SCAN's_standard_error": 0.12, "methods'_agreement_beyond_0.05_eV": {"on_each_member's_sign": {"agree": 2, "disagree": 0}, "on_each_pair's_order": {"agree": 1, "disagree": 0}}}, "activation_over_the_host's_own_atom_eV": {"count": 2, "mean": {"r²SCAN": -0.68, "PBEsol": -0.69, "RPBE": -0.7}, "r²SCAN's_range": [-0.98, -0.38], "r²SCAN's_standard_error": 0.3, "methods'_agreement_beyond_0.05_eV": {"on_each_member's_sign": {"agree": 2, "disagree": 0}, "on_each_pair's_order": {"agree": 1, "disagree": 0}}}}}, "hops": [{"hop": 1, "cell": 1, "between_sites_of": "Cu", "no_barrier": "The guest hardly rests at its start, as its path rises by under 0.05 eV, on the band or in the single points.", "no_binding": "The pair falls from its start with hardly any barrier, so that is no resting place.", "substitution_energy_eV": {"r²SCAN": 0.32, "PBEsol": 0.4, "RPBE": 0.53}, "barrier_of_the_host's_own_atom_eV": {"r²SCAN": 0.41, "PBEsol": 0.36, "RPBE": 0.22}, "vacancy's_formation_energy_with_no_guest_eV": {"r²SCAN": 1.81, "PBEsol": 1.83, "RPBE": 1.63}, "in_r²SCAN": {"with_no_vacancy": {"distance_from_the_site_Å": 0.1, "neighbours": {"Cu": {"count": 5, "shortest_Å": 2.51, "mean_Å": 2.67}, "Ta": {"count": 8, "shortest_Å": 2.82, "mean_Å": 3.03}}, "charge_e": null, "moment_μB": 0.0}, "at_the_start": {"neighbours": {"Cu": {"count": 3, "shortest_Å": 2.63, "mean_Å": 2.74}, "Ta": {"count": 8, "shortest_Å": 2.8, "mean_Å": 3.03}}, "charge_e": null, "moment_μB": 0.0, "atoms_near": "Cu -1.30 1.17 -1.97; Cu -1.33 2.40 0.08; Ta 1.66 -1.79 -1.37; Cu 0.89 0.59 -2.63; Ta -2.84 0.07 0.57; Ta 2.42 0.91 1.32; Ta -1.08 1.09 2.48; Ta 1.31 -1.72 2.04; Ta -1.47 -1.71 -1.98; Cu 0.65 2.79 1.47; Ta 1.18 2.82 -1.07; Ta 3.24 0.60 -1.24"}}}, {"hop": 2, "cell": 1, "between_sites_of": "Ta", "barrier_eV": {"r²SCAN": 0.29, "PBEsol": 0.23, "RPBE": 0.2}, "end_over_start_eV": {"r²SCAN": 0.08, "PBEsol": 0.05, "RPBE": 0.05}, "substitution_energy_eV": {"r²SCAN": 0.78, "PBEsol": 0.8, "RPBE": 0.92}, "binding_to_the_vacancy_eV": {"r²SCAN": 0.64, "PBEsol": 0.63, "RPBE": 0.64}, "activation_over_the_host's_own_atom_eV": {"r²SCAN": -0.98, "PBEsol": -0.99, "RPBE": -1.05}, "barrier_of_the_host's_own_atom_eV": {"r²SCAN": 0.62, "PBEsol": 0.58, "RPBE": 0.61}, "vacancy's_formation_energy_with_no_guest_eV": {"r²SCAN": 2.24, "PBEsol": 2.27, "RPBE": 2.0}, "log10_of_the_hop's_rate_per_s": {"100 °C": {"r²SCAN": 9.0, "PBEsol": 9.8, "RPBE": 10.2, "spread": 1.2}, "400 °C": {"r²SCAN": 11.0, "PBEsol": 11.5, "RPBE": 11.6, "spread": 0.6}}, "in_r²SCAN": {"with_no_vacancy": {"distance_from_the_site_Å": 0.1, "neighbours": {"Cu": {"count": 4, "shortest_Å": 2.66, "mean_Å": 2.75}, "Ta": {"count": 10, "shortest_Å": 2.71, "mean_Å": 3.07}}, "charge_e": -0.22, "volume_Å³": 18.2, "moment_μB": 0.0}, "at_the_start": {"neighbours": {"Cu": {"count": 4, "shortest_Å": 2.62, "mean_Å": 2.7}, "Ta": {"count": 9, "shortest_Å": 2.96, "mean_Å": 3.21}}, "charge_e": 0.08, "volume_Å³": 19.9, "moment_μB": 0.0, "atoms_near": "Cu 1.04 -1.90 1.48; Cu -0.09 -0.62 -2.60; Cu -0.92 -0.61 2.48; Cu 0.03 1.73 -2.19; Ta 1.51 2.53 0.24; Ta 1.97 -2.09 -1.07; Ta -2.89 0.68 0.79; Ta -2.47 0.59 -1.79; Ta -1.28 2.97 -0.10; Ta 1.59 0.42 2.79; Ta -0.64 2.13 2.37; Ta 2.60 0.80 -2.07; Ta 3.45 0.25 0.66"}, "at_the_top": {"neighbours": {"Cu": {"count": 4, "shortest_Å": 2.57, "mean_Å": 2.75}, "Ta": {"count": 5, "shortest_Å": 2.94, "mean_Å": 3.15}}, "charge_e": 0.24, "volume_Å³": 19.9, "moment_μB": 0.0, "atoms_near": "Cu 0.52 0.13 -2.52; Cu 1.66 -1.14 1.66; Cu -0.32 0.13 2.64; Ta -2.36 1.44 0.97; Ta -1.98 1.41 -1.67; Ta 2.57 -1.33 -0.85; Cu 0.61 2.40 -1.95; Ta 0.45 -3.25 0.18; Cu -0.48 -2.29 2.44; Cu -2.55 -0.84 2.29; Ta -3.35 -0.96 -0.70; Cu -1.68 -2.88 -1.34"}, "moving_most_across_the_top": "the guest", "at_the_end": {"neighbours": {"Cu": {"count": 7, "shortest_Å": 2.67, "mean_Å": 2.91}, "Ta": {"count": 6, "shortest_Å": 2.91, "mean_Å": 3.06}}, "charge_e": 0.13, "volume_Å³": 19.3, "moment_μB": 0.0}, "jump_Å": 1.79, "neighbours_left_behind": 7, "other_atoms_that_moved_over_1_Å": [], "band": [[0.0, 0.0], [0.2, 0.05], [0.6, 0.2], [0.9, 0.28], [1.3, 0.2], [1.6, 0.1], [1.8, 0.05]], "moved_with_spin": false, "rise_in_the_cell's_pressure_from_start_to_top_GPa": -0.01, "estimated_change_at_a_relaxed_volume_eV": {"barrier": 0.0}}}, {"hop": 3, "cell": 2, "between_sites_of": "Ta", "barrier_eV": {"r²SCAN": 0.06, "PBEsol": 0.05, "RPBE": 0.1}, "end_over_start_eV": {"r²SCAN": -0.09, "PBEsol": -0.07, "RPBE": -0.04}, "substitution_energy_eV": {"r²SCAN": 0.06, "PBEsol": 0.12, "RPBE": 0.24}, "binding_to_the_vacancy_eV": {"r²SCAN": 0.23, "PBEsol": 0.26, "RPBE": 0.25}, "activation_over_the_host's_own_atom_eV": {"r²SCAN": -0.38, "PBEsol": -0.39, "RPBE": -0.35}, "barrier_of_the_host's_own_atom_eV": {"r²SCAN": 0.22, "PBEsol": 0.18, "RPBE": 0.2}, "vacancy's_formation_energy_with_no_guest_eV": {"r²SCAN": 2.41, "PBEsol": 2.34, "RPBE": 2.19}, "log10_of_the_hop's_rate_per_s": {"100 °C": {"r²SCAN": 12.1, "PBEsol": 12.2, "RPBE": 11.5, "spread": 0.7}, "400 °C": {"r²SCAN": 12.7, "PBEsol": 12.8, "RPBE": 12.4, "spread": 0.4}}, "in_r²SCAN": {"with_no_vacancy": {"distance_from_the_site_Å": 0.1, "neighbours": {"Cu": {"count": 6, "shortest_Å": 2.5, "mean_Å": 2.75}, "Ta": {"count": 7, "shortest_Å": 2.84, "mean_Å": 3.05}}, "charge_e": -0.1, "volume_Å³": 18.0, "moment_μB": 0.0}, "at_the_start": {"neighbours": {"Cu": {"count": 5, "shortest_Å": 2.54, "mean_Å": 2.71}, "Ta": {"count": 5, "shortest_Å": 2.87, "mean_Å": 2.99}}, "charge_e": 0.08, "volume_Å³": 19.0, "moment_μB": 0.0, "atoms_near": "Cu 1.03 -1.40 1.85; Cu 0.97 1.16 2.13; Cu -1.80 1.83 -0.79; Cu -1.30 1.95 1.54; Ta -1.91 -0.53 -2.08; Ta -0.25 -2.87 -0.35; Cu 2.42 0.82 -1.40; Ta 0.81 2.92 -0.14; Ta 0.81 -1.34 -2.60; Ta 0.30 1.54 -2.67; Cu 3.17 -0.78 0.70; Cu 3.02 1.67 0.85"}, "at_the_top": {"neighbours": {"Cu": {"count": 4, "shortest_Å": 2.55, "mean_Å": 2.6}, "Ta": {"count": 7, "shortest_Å": 2.83, "mean_Å": 3.19}}, "charge_e": 0.15, "volume_Å³": 19.2, "moment_μB": 0.0, "atoms_near": "Cu 1.70 -1.27 1.42; Cu -1.18 2.00 -1.19; Cu -0.66 2.24 1.16; Cu 1.58 1.27 1.71; Ta -1.29 -0.39 -2.49; Ta 0.37 -2.79 -0.73; Ta -2.41 -1.95 -0.36; Ta -0.79 -2.40 1.99; Ta 1.43 2.97 -0.52; Ta 1.42 -1.19 -2.89; Ta -3.40 0.80 -0.18; Ta 0.92 1.66 -3.03"}, "moving_most_across_the_top": "the guest", "at_the_end": {"neighbours": {"Cu": {"count": 4, "shortest_Å": 2.49, "mean_Å": 2.65}, "Ta": {"count": 7, "shortest_Å": 2.87, "mean_Å": 3.09}}, "charge_e": 0.14, "volume_Å³": 18.5, "moment_μB": 0.0}, "jump_Å": 1.77, "neighbours_left_behind": 4, "other_atoms_that_moved_over_1_Å": [], "band": [[0.0, 0.0], [0.4, 0.04], [0.7, 0.05], [0.9, 0.04], [1.3, -0.04], [1.6, -0.12], [1.8, -0.14]], "moved_with_spin": false, "rise_in_the_cell's_pressure_from_start_to_top_GPa": -0.06, "estimated_change_at_a_relaxed_volume_eV": {"barrier": 0.0}}}, {"hop": 4, "cell": 3, "between_sites_of": "Cu", "barrier_eV": {"r²SCAN": 0.87, "PBEsol": 0.79, "RPBE": 0.66}, "end_over_start_eV": {"r²SCAN": 0.14, "PBEsol": 0.13, "RPBE": -0.02}, "substitution_energy_eV": {"r²SCAN": 0.75, "PBEsol": 0.77, "RPBE": 0.9}, "binding_to_the_vacancy_eV": {"r²SCAN": -0.08, "PBEsol": -0.1, "RPBE": -0.07}, "activation_over_the_host's_own_atom_eV": {"r²SCAN": -0.19, "PBEsol": -0.21, "RPBE": -0.24}, "barrier_of_the_host's_own_atom_eV": {"r²SCAN": 1.14, "PBEsol": 1.1, "RPBE": 0.97}, "vacancy's_formation_energy_with_no_guest_eV": {"r²SCAN": 0.45, "PBEsol": 0.48, "RPBE": 0.47}, "log10_of_the_hop's_rate_per_s": {"100 °C": {"r²SCAN": 1.2, "PBEsol": 2.2, "RPBE": 3.9, "spread": 2.7}, "400 °C": {"r²SCAN": 6.6, "PBEsol": 7.2, "RPBE": 8.2, "spread": 1.6}}, "in_r²SCAN": {"with_no_vacancy": {"distance_from_the_site_Å": 0.4, "neighbours": {"Cu": {"count": 7, "shortest_Å": 2.54, "mean_Å": 2.81}, "Ta": {"count": 6, "shortest_Å": 2.76, "mean_Å": 2.95}}, "charge_e": -0.17, "volume_Å³": 17.6, "moment_μB": 0.0}, "at_the_start": {"neighbours": {"Cu": {"count": 5, "shortest_Å": 2.48, "mean_Å": 2.64}, "Ta": {"count": 6, "shortest_Å": 2.69, "mean_Å": 2.87}}, "charge_e": -0.38, "volume_Å³": 17.8, "moment_μB": 0.0, "atoms_near": "Cu -0.87 0.48 -2.28; Cu 1.33 1.46 1.64; Cu 1.35 2.06 -0.86; Cu -1.16 -2.21 0.97; Ta 1.70 -1.54 1.41; Ta 1.41 -0.97 -2.18; Ta -1.38 0.17 2.40; Ta -2.76 -0.09 -0.58; Ta -1.24 2.57 -0.29; Cu -1.08 -2.21 -1.51; Ta 3.26 0.27 -0.10; Cu 0.86 -0.20 3.40"}, "at_the_top": {"neighbours": {"Cu": {"count": 3, "shortest_Å": 2.47, "mean_Å": 2.51}, "Ta": {"count": 7, "shortest_Å": 2.68, "mean_Å": 3.06}}, "charge_e": -0.12, "volume_Å³": 18.7, "moment_μB": 0.0, "atoms_near": "Cu -1.61 -1.20 1.44; Cu -1.83 -1.19 -1.23; Cu -0.80 1.85 -1.60; Ta 1.60 0.91 -1.95; Ta 1.45 -0.08 2.28; Ta -2.85 1.08 -0.16; Ta -1.34 1.21 2.47; Ta 2.83 -1.15 -0.24; Cu -0.49 -0.37 -3.16; Ta 0.35 -3.22 1.04; Cu 1.15 3.20 -0.46; Ta 3.04 1.57 0.54; Cu 1.07 2.68 1.99"}, "moving_most_across_the_top": "the guest", "at_the_end": {"neighbours": {"Cu": {"count": 4, "shortest_Å": 2.47, "mean_Å": 2.74}, "Ta": {"count": 6, "shortest_Å": 2.78, "mean_Å": 2.86}}, "charge_e": -0.33, "volume_Å³": 19.2, "moment_μB": 0.0}, "jump_Å": 2.81, "neighbours_left_behind": 7, "other_atoms_that_moved_over_1_Å": [], "band": [[0.0, 0.0], [0.1, 0.1], [0.3, 0.3], [0.8, 0.53], [1.3, 0.77], [1.9, 0.52], [2.4, 0.24], [2.8, 0.19]], "moved_with_spin": false, "rise_in_the_cell's_pressure_from_start_to_top_GPa": 0.31, "estimated_change_at_a_relaxed_volume_eV": {"barrier": 0.0}}}], "run_times": ["r²SCAN relaxations and elastic bands in our DFT code, for a hop into a vacancy, 3 runs (99 atoms): 32 to 36 s each on one H200.", "searches for lower electronic states, and single points in r²SCAN, PBEsol and RPBE, in our DFT code, 6 runs (99 to 100 atoms): 49 to 163 s each on one H200.", "a search for paths on the learned potential PET-MAD-S 1.6, 4 runs (99 atoms): 176 to 661 s each on 4 vCPUs (AMD EPYC, Intel Xeon).", "r²SCAN relaxations and elastic bands in our DFT code, for a hop into a vacancy, 5 runs (99 atoms): 27 to 44 s each on one H100.", "searches for lower electronic states, and single points in r²SCAN, PBEsol and RPBE, in our DFT code, 9 runs (99 to 100 atoms): 54 to 173 s each on one H100.", "r²SCAN relaxations in our DFT code, of a guest on the host's site, 4 runs (100 atoms): 204 to 324 s each on 8 vCPUs (AMD EPYC, Intel Xeon).", "r²SCAN relaxation of an element's crystal in our DFT code, 3 runs (1 atoms): 9 to 19 s each on 8 vCPUs (AMD EPYC).", "PBEsol relaxation of an element's crystal in our DFT code, 3 runs (1 atoms): 7 to 16 s each on 8 vCPUs (AMD EPYC).", "RPBE relaxation of an element's crystal in our DFT code, 3 runs (1 atoms): 8 to 20 s each on 8 vCPUs (AMD EPYC)."]}